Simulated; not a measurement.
{"formula": "YFeCoB2", "space_group": "I-4m2", "property": "Bader charges", "method": {"name": "r²SCAN, with Bader's analysis of the density", "program": "our DFT code", "known_error": "In our tests on over 100 crystals, our DFT code's and VASP's mean charges of an element differed by 0.01 e in the median, and by about 0.3 e at most, in perchlorates, where our DFT code's match a calculation with all the electrons."}, "notes": ["A Bader charge is not an oxidation state: in a salt it's usually smaller, and in an alloy it also counts how the atoms share the space.", "Our own script averages the atoms' charges, and gives any maximum of the density on a bond between two like atoms of a non-metal or metalloid to those atoms.", "Electrons between the atoms, as in an electride, count as an atom's unless the density has a maximum there.", "The remaining notes are on the crystal's structure and ground state.", "r²SCAN puts the magnetic metals Cr, Fe and Co too low in energy beside many of their compounds, so one that has been made can seem unstable, most of all where that element is among its competing phases."], "values": {"mean_charges_e": {"Y": 1.77, "Fe": -0.1, "Co": -0.28, "B": -0.7}, "mean_basin_volumes_Å3": {"Y": 14.2, "Fe": 11.5, "Co": 11.7, "B": 11.3}}, "structure": {"cell": {"a": 3.597, "c": 9.277}, "sites": [["Y", "2a", 0, 0, 0], ["Fe", "2c", 0, 0.5, 0.25], ["Co", "2d", 0, 0.5, 0.75], ["B", "4e", 0, 0, 0.3363]], "relaxed_in": "r²SCAN", "starting_structure": "a calculated one from the Open Quantum Materials Database"}, "ground_state": {"method": "r²SCAN", "program": "our DFT code", "energy_above_hull_meV_per_atom": 49, "magnetic_order": "none"}, "run_times": {"this_property": ["Our DFT code, r²SCAN single point with Bader charges (5 atoms, 1,600 k-points): 26 s on 4 vCPUs (AMD EPYC)."]}}